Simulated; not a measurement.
{"formula": "Ca2ScInO5", "space_group": "Cmc2_1", "property": "orbital make-up of the electronic states", "method": {"name": "r²SCAN, with Löwdin's projections of the states", "program": "our DFT code", "known_error": "In our tests on 61 crystals, our DFT code and VASP agreed within 0.05 eV on a centre and 1 point on a share nine times in ten, but another choice of orbitals often changes a share by 10 to 60% of itself, and typically moves a centre by 0.1 eV, or by 0.3 for an early metal's d and 0.7 for a metal's p."}, "notes": ["Our DFT code projects the states on free atoms' orbitals, made orthogonal by Löwdin's method, and our own script averages over energy, so counts and shares are approximate.", "A shell's centre is the mean energy of the middle 80% of its filled states, over all its element's atoms, and its marks are the means around their 10% and 90% points. Its count includes its share of the bonds, so a formally empty shell has one too.", "What a shell has below the lowest energy that is counted, as in the 2s bands of N, O and F, is left out, so its count can be short.", "Energies are from the valence-band top, and states are counted down to −12 eV, or −17 for In 5s. A shell may have gaps between its marks, so its centre is a mean and needn't be a level. Weight in a distant band can pull a mark far out, and the centre too.", "The shares of the highest filled and the lowest empty state are means over any states that are degenerate with them. Those within 0.3 eV can differ, since a flatter band nearby can outweigh that state.", "The empty d shell of Ca is projected on for the shares, and not for the counts.", "The d shells of Ca and Sc are wide enough to take in part of the neighbours' states, so their weight in the filled states can be too high.", "These states are calculated without spin–orbit coupling, which would split In 5p.", "The remaining notes are on the crystal's structure and ground state.", "The gap in r²SCAN is typically 20 to 30% too narrow, by our tests."], "caution": "Some of these results are doubtful; see the notes after them.", "structure": {"cell": {"a": 3.357, "b": 13.071, "c": 11.051}, "sites": [["Ca", "4a", 0, 0.0868, 0], ["Ca", "4a", 0, 0.1494, 0.4036], ["Sc", "4a", 0, 0.4632, 0.2192], ["In", "4a", 0, 0.2352, 0.6558], ["O", "4a", 0, 0.0686, 0.6255], ["O", "4a", 0, 0.2647, 0.0158], ["O", "4a", 0, 0.2973, 0.2769], ["O", "4a", 0, 0.3941, 0.6491], ["O", "4a", 0, 0.4888, 0.8898]], "relaxed_in": "r²SCAN", "starting_structure": "a calculated one from the Alexandria database"}, "values": {"filled_shells": {"Sc 3d": {"electrons_per_atom": 1.3, "centre_eV": -2.28, "lower_mark_eV": -3.6, "upper_mark_eV": -1.0}, "In 5s": {"electrons_per_atom": 0.6, "centre_eV": -4.59, "lower_mark_eV": -8.3, "upper_mark_eV": -3.5}, "In 5p": {"electrons_per_atom": 0.8, "centre_eV": -2.71, "lower_mark_eV": -3.3, "upper_mark_eV": -1.4}, "O 2p": {"electrons_per_atom": 5.1, "centre_eV": -1.6, "lower_mark_eV": -3.3, "upper_mark_eV": -0.5}}, "shares_within_0.3_eV_of_the_valence_band_top_percent": {"O 2p": 94, "Ca 3d": 2, "the rest": 3}, "shares_within_0.3_eV_of_the_conduction_band_bottom_percent": {"In 5s": 22, "O 2p": 11, "Sc 3d": 5, "Ca 3d": 4, "In 5p": 2, "the rest": 56}, "shares_of_the_highest_filled_state_percent": {"O 2p": 95, "Ca 3d": 2, "the rest": 3}, "shares_of_the_lowest_empty_state_percent": {"In 5s": 22, "O 2p": 8, "Sc 3d": 4, "Ca 3d": 4, "In 5p": 2, "the rest": 60}}, "ground_state": {"method": "r²SCAN", "program": "our DFT code", "energy_above_hull_meV_per_atom": 105, "magnetic_order": "none"}, "notes_on_the_results": {"notes": ["The rest of the states lies in shells that aren't named, such as most elements' outer s, or in no orbital, as between the atoms. At the conduction-band bottom it is so large that the named shells are a poor description. Most metals' empty p shells aren't projected on, so their neighbours' counts and shares take in part of that weight."]}, "run_times": {"this_property": ["Our DFT code, r²SCAN single point with density of states, 2 runs (18 atoms, 192 k-points, 1,445-point k-mesh for the density of states): 73 to 76 s each on 16 vCPUs (AMD EPYC).", "Of these, the runs added for the analysis of the shells (methods run: r²SCAN) used 20 vCPU-minutes.", "Of these, the runs added for the analysis of the band edges (methods run: r²SCAN) used 19 vCPU-minutes.", "A calculation may also rest on runs that weren't added for it."]}}